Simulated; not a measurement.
{"formula": "Zn(NH3)2Cl", "space_group": "C2/c", "property": "band gap", "method": {"name": "HSE06, without phonons or spin–orbit coupling", "program": "dft", "known_error": "In our tests HSE06 closed several narrow gaps, of up to 0.3 eV, and an optical one of 0.75 eV. A zero can also be false where the real crystal has a lower symmetry."}, "notes": ["The calculation keeps the crystal's symmetry, so it could miss a gap that needs orbitals or charges to order, or atoms to pair."], "caution": "The crystal's structure or ground state is in some doubt; see the notes after the results.", "values": {"band_gap_eV": 0.0}, "structure": {"cell": {"a": 8.863, "b": 15.675, "c": 3.631, "beta": 111.94}, "sites": [["Zn", "4e", 0, 0.0595, 0.25], ["N", "8f", 0.1828, 0.1456, 0.4626], ["H", "8f", 0.1323, 0.1997, 0.5295], ["H", "8f", 0.2182, 0.3687, 0.2883], ["H", "8f", 0.2658, 0.3353, 0.7329], ["Cl", "4e", 0, 0.6993, 0.25]], "relaxed_in": "r²SCAN+rVV10", "starting_structure": "a calculated one from the Alexandria database"}, "ground_state": {"method": "r²SCAN+rVV10", "program": "dft", "energy_above_hull_meV_per_atom": 70, "band_gap_eV": 0.0, "magnetic_order": "none"}, "notes_on_the_results": {"notes": ["The bands touch, cross or nearly do, so any gap is under 0.05 eV.", "The band edges aren't followed once the gap has closed, so how far the bands overlap or have crossed is unknown.", "The remaining notes are on the crystal's structure and ground state.", "The ground state's bands, in r²SCAN+rVV10, touch or overlap only slightly, and that functional can close a real gap."]}, "run_times": {"this_property": ["HSE06 single point with band energies (20 atoms, 72 k-points, bands at 3 k-points): 22 s on 16 vCPUs (Intel Xeon)."]}}